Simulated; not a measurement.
{"formula": "SrRh2Ga5", "space_group": "Immm", "property": "electric field gradients and quadrupole couplings", "method": {"name": "r²SCAN", "program": "dft", "known_error": "In our tests on 74 crystals, 83 quadrupole couplings of various elements lay typically 10% from the measured ones, and within 25% four times in five, though small ones can be far off."}, "notes": ["The gradients are for atoms at rest. Vzz is the tensor's principal value of largest size. A coupling is the size of eQVzz/h, for the isotope's tabulated quadrupole moment Q (Stone, IAEA, INDC(NDS)-0833, 2021). A site's number counts its element's sites in the structure's order."], "caution": "Some of these results are doubtful; see the notes after them.", "values": {"sites": {"Sr": {"Vzz_1e21_V_per_m2": 5.48, "asymmetry": 0.1, "isotope": "87Sr", "quadrupole_coupling_size_MHz": 40.4, "highest_NQR_line_MHz": 6.73}, "Rh": {"Vzz_1e21_V_per_m2": -3.64, "asymmetry": 0.08}, "Ga1": {"Vzz_1e21_V_per_m2": -16.4, "asymmetry": 0.11, "Vzz_axis": "along c (towards a neighbouring Rh)", "isotope": "69Ga", "quadrupole_coupling_size_MHz": 67.8, "highest_NQR_line_MHz": 34.0}, "Ga2": {"Vzz_1e21_V_per_m2": 5.15, "asymmetry": 0.93, "Vzz_axis": "along c", "isotope": "69Ga", "quadrupole_coupling_size_MHz": 21.3, "highest_NQR_line_MHz": 12.1}}}, "structure": {"cell": {"a": 4.064, "b": 7.094, "c": 10.261}, "sites": [["Sr", "2a", 0, 0, 0], ["Rh", "4j", 0.5, 0, 0.2688], ["Ga", "2d", 0.5, 0, 0.5], ["Ga", "8l", 0, 0.1953, 0.3485]], "relaxed_in": "r²SCAN", "starting_structure": "a calculated one from the Alexandria database"}, "ground_state": {"method": "r²SCAN", "program": "dft", "energy_above_hull_meV_per_atom": 36, "magnetic_order": "none"}, "notes_on_the_results": {"notes": ["By Löwdin's projections, Ga1's p orbital along the axis of Vzz holds 0.80 electrons, and the two across it 0.60 each on average; Ga2's p orbital along the axis of Vzz holds 0.64 electrons, and the two across it 0.70 each on average. These counts move charge from anions to cations, so they compare only between sites with like neighbours, and to about 0.03 electron. In our tests an imbalance of under 0.2 electron followed the gradient poorly.", "At Sr and Rh, a coarser mesh of k-points may change the gradient by up to a quarter, or by 0.04 × 10²¹ V/m² where it is small.", "Where the asymmetry is near 1, Vzz's sign and axis say little."]}, "run_times": {"this_property": ["r²SCAN single point with electric field gradients, 2 runs (8 atoms): 13 s (1,536 k-points) and 22 s (2,560 k-points) on 16 vCPUs (AMD EPYC).", "r²SCAN single point (8 atoms, 576 k-points): 23 s on 4 vCPUs (AMD EPYC).", "Together these used 11 vCPU-minutes."]}}